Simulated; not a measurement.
{"property": "capture of carriers at a defect's level", "host": "α-quartz SiO₂", "formula": "SiO2", "space_group": "P3_221", "defect": "an interstitial Cu", "symbol": "Cu_i", "level": "(+1/0)", "series": ["Capture at the levels of Cu_i in α-quartz SiO₂", "Capture at the (+1/0) level of Cu_i in α-quartz SiO₂, alone and with a neighbouring defect", "Capture at the (+1/0) level of interstitials in α-quartz SiO₂", "Capture at the (+1/0) level of interstitial Cu, in several hosts"], "method": "Every value is calculated by DFT, and not measured, in our plane-wave PAW DFT code. Each is under its method's name: the screened hybrid HSE06; DD-r²SCAN, which is r²SCAN with a share of 1/ε∞ = 0.417 of unscreened exact exchange; the middle-range hybrid HISS; or plain r²SCAN, whose gap is too narrow. The cell has 144 sites, on r²SCAN's lattice, with one mean-value k-point and smooth cutoffs centred on 510 eV (HSE06 and HISS) and 540 eV (DD-r²SCAN and r²SCAN). Each charge's start came from a search of many sites, shapes and spins in r²SCAN and HSE06, on an earlier build. HSE06 relaxed those starts. To find two states that a downhill path joins, one charge's structure is then given the other charge and relaxed. Each method relaxed both states at those spins, and followed each along the line through the minima, with closed shells kept unpolarised. Lower electronic states were searched for at both minima's structures, and not at the other points. The points take a looser SCF tolerance than the default, which moved a test's energy by under 0.2 meV. Where the carrier leaves its orbital on the defect, the difference of the two curves is extended as a straight line. Levels have Kumagai and Oba's correction (Phys. Rev. B 89, 195205), and count from that method's own band edges. The ions beyond the cell are added, as a second vibration that a point charge displaces, to the relaxation energies, Huang–Rhys factors, light, barriers and cross-sections. Cross-sections follow Alkauskas, Yan and Van de Walle (Phys. Rev. B 90, 075202), on each method's anharmonic curves. All take HSE06's electron–phonon coupling with the bands within 26 meV of the edge, uncorrected for the cell's charge, and a point charge's Sommerfeld factor at HSE06's harmonic mean mass. That analysis is by our own code. There is no spin–orbit coupling, dispersion term, vibrational entropy or narrowing of the gap by vibrations.", "lab_check": {"result": "This kind missed most of the marks that were set before it was compared with measurements. Only its levels passed. The figures are HSE06's, mostly for Si, Ge and GaN, and no gate oxide or silicon nitride was checked.", "levels": "Passed in HSE06 and DD-r²SCAN, and missed in the other two. 55 of 57 were found, and missed by 0.13 eV on average (10% of the gap), and by up to 0.67. DD-r²SCAN's missed by 0.13, HISS's by 0.18 and r²SCAN's by 0.28. Differences within a host missed by 0.14 eV, which is 90% of their mean size, though those over 0.2 eV had the right sign in 93% of pairs. The only three in oxides (Ga₂O₃ and ZnO) were all about 0.4 eV too shallow (34 to 71% of their depth). HSE06's gaps of GaN and AlN are 8% too narrow, and the other hybrids' 5 to 16% too wide. Oxides' gaps may be further off.", "relaxation_energies": "Missed. 20 were too large by 0.17 eV on average (53% of the measured mean), as an offset and not a factor, and the other hybrids' were larger still. In GaN about 0.07 eV of that comes from how the measured ones are defined. Changes within a host were good to 28%, and those over 0.1 eV had the right sign in 96% of pairs. Ten phonon energies were 37% too low, largely as they leave out the ions beyond the cell.", "light": "Missed. All 16 energies were too low, by 0.45 eV on average (17%; DD-r²SCAN's missed by 12% and HISS's by 11%) and by up to 1.3 in ZnO, though changes over 0.2 eV within a host all had the right sign. Ten widths in GaN were within 11% on average, but their order was unreliable.", "cross_sections": "Missed badly. 30 of 44 got a value. The 16 that release under three times their relaxation energy were off by a median factor of 10, and by up to 10⁵. The other 14 were off by a median factor of about 6,000, and by up to 10¹⁰ or more, nearly all too low, as were all 7 at attractive centres.", "barriers": "Missed. The cross-sections' own had a value for only 11, which missed by 0.02 eV on average, or as much as their size. Of the 16 classical barriers on the curves, 8 were under 0.1 eV, and the rest were 0.12 to 2.3 eV. So a high barrier or a small cross-section here doesn't show that the real capture is slow."}, "known_error": "A random sample, of 69 levels of 25 defects, was repeated in HSE06 in a cell about twice as large, at one k-point. In gaps over 2 eV the levels moved by 0.3% of the gap on average, the relaxation energies by 1.5% of their mean and the barriers by 5% of theirs. In narrower gaps those were 1.3%, 7% and 27%, the last mostly in a few cases. Cross-sections typically moved under twofold, but at worst by over 10⁵ (in Ge). By the later, fuller set of those repeats, about one in nine distances between the minima, and one in seven Huang–Rhys factors, moved by 10% or more. Searching 26 crossings in all coordinates changed their barriers by about 20% of their mean, and lowered 5 by over 0.1 eV. In a small cell, VASP's HSE06 repeated 172 sums of the two relaxation energies to 0.3% of their mean in the wider gaps, and to 0.5% in the narrower. In one more it ended in another electronic state, and was 55% higher. A barrier that rests on an extended curve is rough. Searching 61 defects again, with three times the random moves, found a lower state at 7 of their 183 stable charges (4%).", "definitions": "Q is the mass-weighted distance along the straight line from the higher charge's minimum (x = 0) to the lower's (x = 1). A charge's relaxation energy is its energy at the other's structure above its own minimum. Its phonon energy is from the cell's curvature along Q about that minimum, and its Huang–Rhys factor counts the phonons in its relaxation. A barrier on the curves is the least classical energy at which the two states meet, with the carrier at its band's edge. Tunnelling or a crossing off the line can make a real activation energy far lower, and a repulsive centre's field adds to it. Marcus's is (released − λ)²/4λ, for the mean relaxation energy λ, where the two are within twofold. A capture is inverted if it releases more than the final charge's relaxation energy. Light's energies are vertical ones, between the level and that band's edge. They're given where they lie in the gap and both charges keep the carrier on the defect, and don't show that it glows. A width is at half height, for a Gaussian. It takes one vibration along the line for all those in the cell, and so is narrower than they would give wherever soft and stiff ones both take part. A cross-section is for direct capture by many phonons alone, into one final structure, and is the coefficient over √(3kT/m), with the density-of-states mass. It leaves out capture through excited or hydrogen-like states, other vibrations, Auger capture and light, so a real one can be far larger. The carrier is taken to be in its band, though many oxides trap holes by themselves. A host's atom between the sites, with an empty site beside it, has sometimes just swung aside by about 1 Å, with its bonds whole. A small v is a vacancy.", "notes_with_values_in_HSE06_unless_they_name_another_method": ["Some of these results are doubtful; see the notes after them."], "band_gap_eV": {"HSE06": 7.82, "DD-r²SCAN": 10.58, "HISS": 8.97, "r²SCAN": 6.61}, "level_above_valence_band_eV": {"HSE06": 6.5, "DD-r²SCAN": 8.44, "HISS": 7.47, "r²SCAN": 5.47}, "distance_between_the_minima_u½Å": {"HSE06": 8.94, "DD-r²SCAN": 9.07, "HISS": 8.98, "r²SCAN": 8.93}, "longest_move_of_an_atom_Å": {"HSE06": 0.93, "DD-r²SCAN": 0.93, "HISS": 0.92, "r²SCAN": 0.93}, "part_of_each_relaxation_energy_from_ions_beyond_the_cell_eV": 0.33, "states": [{"charge": 1, "net_spin_μB": 0, "structure_in_HSE06": "One Cu lies between the sites, with 2 O at 1.92 Å.", "relaxation_energy_eV": {"HSE06": 2.89, "DD-r²SCAN": 3.18, "HISS": 3.17, "r²SCAN": 2.81}, "phonon_energy_meV": {"HSE06": 19, "DD-r²SCAN": 20, "HISS": 20, "r²SCAN": 20}, "Huang_Rhys_factor": {"HSE06": 130.0, "DD-r²SCAN": 150.0, "HISS": 140.0, "r²SCAN": 130.0}}, {"charge": 0, "net_spin_μB": 1, "structure_in_HSE06": "One Cu lies between the sites, with 4 O at 2.16 to 2.50 Å and 2 Si at 2.33 to 2.75 Å.", "relaxation_is_a_rough_one_from_an_extended_curve_in": "HSE06 and r²SCAN", "relaxation_energy_eV": {"HSE06": 1.81, "DD-r²SCAN": 1.5, "HISS": 1.41, "r²SCAN": 1.71}, "phonon_energy_meV": {"HSE06": 17, "DD-r²SCAN": 18, "HISS": 18, "r²SCAN": 17}, "Huang_Rhys_factor": {"HSE06": 91.0, "DD-r²SCAN": 69.0, "HISS": 64.0, "r²SCAN": 85.0}}], "electron_capture": {"reaction": "Cu_i(+1) + e⁻ → Cu_i(0)", "centre": "attractive", "energy_released_eV": {"HSE06": 1.32, "DD-r²SCAN": 2.14, "HISS": 1.51, "r²SCAN": 1.13}, "barrier_rests_on_an_extended_curve_in": "HSE06, DD-r²SCAN, HISS and r²SCAN", "barrier_on_the_curves_eV": {"HSE06": 0.05, "DD-r²SCAN": 0.04, "HISS": 0.01, "r²SCAN": 0.08}, "Marcus's_barrier_eV": {"HSE06": 0.11, "r²SCAN": 0.14}, "emitted_light_eV": {"DD-r²SCAN": 0.63, "HISS": 0.09}, "absorbed_light_that_frees_the_carrier_eV": {"HSE06": 4.21, "DD-r²SCAN": 5.31, "HISS": 4.68, "r²SCAN": 3.95}, "doubts_on_the_cross_section": "A value over 8.7e-14 cm² passes what s-wave scattering allows at 300 K, so it only shows that the capture is very fast.", "direct_multiphonon_cross_section_at_300_K_cm²": {"HSE06": 4.9e-12, "DD-r²SCAN": 1e-11, "HISS": 2.4e-11, "r²SCAN": 2.2e-12}, "its_range_among_the_hybrids_in_decades": 0.7, "in_HSE06": {"coupling_eV_per_u½Å": 0.093, "coupling_taken_at": "Cu_i(0)", "Sommerfeld_factor_at_300_K": 25.0, "coefficient_at_300_K_cm³_per_s": 8.2e-05, "cross_section_cm²": {"150 K": 6.5e-12, "450 K": 4e-12}, "its_activation_energy_near_300_K_eV": -0.01}}, "hole_capture": {"reaction": "Cu_i(0) + h⁺ → Cu_i(+1)", "centre": "neutral", "energy_released_eV": {"HSE06": 6.5, "DD-r²SCAN": 8.44, "HISS": 7.47, "r²SCAN": 5.47}, "barrier_on_the_curves_eV": {"HSE06": "over 2.5", "DD-r²SCAN": "over 2.5", "HISS": "over 2.5"}, "Marcus's_barrier_eV": {"HSE06": 1.83, "r²SCAN": 1.14}, "emitted_light_eV": {"HSE06": 3.61, "DD-r²SCAN": 5.27, "HISS": 4.3, "r²SCAN": 2.66}, "its_width_at_0_K_eV": {"HSE06": 0.63, "DD-r²SCAN": 0.65, "HISS": 0.65, "r²SCAN": 0.61}, "absorbed_light_that_frees_the_carrier_eV": {"DD-r²SCAN": 9.95, "HISS": 8.88}, "direct_multiphonon_cross_section_at_300_K_cm²": {"HSE06": "under 1e-24", "DD-r²SCAN": "under 1e-24", "HISS": "under 1e-24", "r²SCAN": "under 1e-24"}, "in_HSE06": {"coupling_eV_per_u½Å": 0.0067, "coupling_taken_at": "Cu_i(0)", "Sommerfeld_factor_at_300_K": 1.0}}, "agreement_between_methods": {"the_level_lies": {"in the gap's upper half": "HSE06, DD-r²SCAN, HISS and r²SCAN"}, "the_lower_barrier_on_the_curves_is": {"the electron's": "HSE06, DD-r²SCAN, HISS and r²SCAN"}, "the_electron's_capture_is": {"not inverted": "HSE06 and r²SCAN", "inverted": "DD-r²SCAN and HISS"}, "the_hole's_capture_is": {"inverted": "HSE06, DD-r²SCAN, HISS and r²SCAN"}, "range_of_λ_among_the_hybrids_as_percent_of_its_mean": 3}, "atoms_in_HSE06": {"orbital_that_takes_the_carrier": "By Löwdin's projections at x = 0.5 and one k-point, which can make like atoms differ, it has 46% on Cu1 (mostly s), 11% on Si1 (mostly p), 9% on O2 (mostly p) and 7% on O4 (mostly p), and 3% on the half of the atoms that is furthest from the defect.", "bonds_and_near_distances_that_change_most_Å_from_+1_to_0": ["O2–Cu1 1.921 → 2.498", "Si1–Cu1 2.794 → 2.326", "O3–Cu1 2.582 → 2.157", "O1–Cu1 1.921 → 2.158", "Si1–O4 1.619 → 1.712", "Si2–O2 1.659 → 1.603"], "columns": "atom | place at x = 0, in Å from the defect's middle | move to x = 1, in Å | moments at x = 0 and 1, in μB | Bader charges likewise", "nearest_atoms": ["Cu1 | 0.00 0.00 0.00 | 0.27 -0.06 0.89 | 0.00 0.30 | 0.74 0.31", "O1 | -1.63 -0.99 0.21 | 0.08 -0.02 0.01 | 0.00 0.01 | -1.63 -1.66", "O2 | 1.68 0.92 -0.21 | 0.17 0.28 -0.37 | 0.00 0.15 | -1.63 -1.65", "O3 | 0.35 -2.06 1.52 | -0.01 -0.05 0.03 | 0.00 0.01 | -1.68 -1.66", "O4 | 0.47 1.58 2.00 | 0.06 0.36 0.35 | 0.00 0.15 | -1.68 -1.65", "Si1 | 1.55 2.13 0.93 | -0.14 -0.16 -0.04 | 0.00 0.20 | 3.35 3.02", "Si2 | 2.64 -0.24 -0.91 | -0.04 0.09 -0.12 | 0.00 0.02 | 3.34 3.33"]}, "curves_in_HSE06": {"columns": "x | Q in u½Å | the cell's energy in eV above its own minimum, of Cu_i(+1) | of Cu_i(0). Brackets mark a point that the curve leaves out, as one charge's electrons are changing their state there or before it, and a dash one that wasn't obtained.", "points": ["-0.78 | -7.00 | 2.645 | (3.609)", "-0.59 | -5.28 | 1.422 | (2.408)", "-0.40 | -3.54 | 0.613 | (1.612)", "-0.20 | -1.81 | 0.154 | (1.142)", "0.00 | 0.00 | 0.000 | (0.913)", "0.12 | 1.12 | 0.055 | (0.848)", "0.25 | 2.24 | 0.209 | (0.783)", "0.38 | 3.35 | 0.450 | 0.672", "0.50 | 4.47 | 0.762 | 0.508", "0.62 | 5.59 | 1.134 | 0.322", "0.75 | 6.71 | 1.559 | 0.156", "0.88 | 7.83 | 2.035 | 0.041", "1.00 | 8.94 | 2.558 | 0.000", "1.23 | 11.02 | 3.641 | 0.156", "1.45 | 12.99 | 4.794 | 0.603", "1.69 | 15.11 | 6.162 | 1.392", "1.95 | 17.41 | 7.808 | 2.585"]}, "host_crystal": {"primitive_cell_Å": ["4.9192 0.0000 0.0000", "-2.4596 4.2602 0.0000", "0.0000 0.0000 5.4160"], "supercell_matrix": [[-2, 1, 0], [-2, -3, 0], [2, 1, 2]], "nearest_image_Å": 13, "means_over_directions_in_r²SCAN": {"optical_permittivity": 2.4, "static_permittivity": 4.5, "mean_longitudinal_optical_phonon_meV": 124}, "masses_of_one_band_and_valley_in_HSE06": {"electron": {"density_of_states": 0.49, "harmonic_mean": 0.49}, "hole": {"density_of_states": 4.2, "harmonic_mean": 3.0}}}, "notes_on_the_results": {"notes_with_values_in_HSE06_unless_they_name_another_method": ["Cu_i(0) is never the lowest charge (a negative U), by at least 0.63 eV: +1 and -1 are equal at 5.87 eV from the valence band's edge.", "In HSE06, DD-r²SCAN, HISS and r²SCAN an atom moves by over 0.6 Å, so one straight vibration describes the change only roughly.", "In DD-r²SCAN the relaxation energy of Cu_i(0) is from a calculated point that the curves leave out, where the carrier has partly spread. The extended curve passes above it, at 1.76 eV, since the spreading lowers that point and the extension can overshoot, so the electron's barrier is rough.", "In HISS the relaxation energy of Cu_i(0) is from a calculated point that the curves leave out, where the carrier has partly spread. The extended curve passes above it, at 1.68 eV, since the spreading lowers that point and the extension can overshoot, so the electron's barrier is rough.", "A level that involves a strongly relaxed state can depend on the cell. "]}, "run_times": ["HSE06 relaxation and search for lower electronic states in our DFT code, 3 runs (145 atoms): 19 to 21 s each on one H100.", "HSE06 in our DFT code: both charges' relaxations, the points of both curves, and the searches for lower electronic states (145 atoms): 149 s on one H100.", "HSE06 relaxation of the perfect supercell, and band edges in the primitive cell, in our DFT code (144 atoms): 15 s on one H200.", "HSE06 electron–phonon couplings with the band edges in our DFT code (145 atoms): 115 s on one H100.", "DD-r²SCAN in our DFT code: both charges' relaxations, the points of both curves, and the searches for lower electronic states (145 atoms): 217 s on one H100.", "DD-r²SCAN relaxation of the perfect supercell, and band edges in the primitive cell, in our DFT code (144 atoms): 14 s on one H200.", "HISS in our DFT code: both charges' relaxations, the points of both curves, and the searches for lower electronic states (145 atoms): 205 s on one H100.", "HISS relaxation of the perfect supercell, and band edges in the primitive cell, in our DFT code (144 atoms): 24 s on one H200.", "r²SCAN in our DFT code: both charges' relaxations, the points of both curves, and the searches for lower electronic states (145 atoms): 636 s on 32 vCPUs (AMD EPYC 9755).", "r²SCAN relaxation of the perfect supercell, and band edges in the primitive cell, in our DFT code (144 atoms): 10 s on 32 vCPUs (AMD EPYC)."]}